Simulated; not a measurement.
{"formula": "VSeI", "space_group": "I-4m2", "property": "magnetocrystalline anisotropy and orbital moments", "method": {"name": "r²SCAN with spin–orbit coupling, in the projected form, by second variation, without the spins' canting", "program": "dft", "known_error": "Our tests hardly cover such a crystal, and so don't give its error. r²SCAN has no unique form for spins that can tilt. On 60 random magnets with small cells, in the DFT code but with older PAW data and coarser k-meshes, the spin–orbit part in its multicollinear form, which we trust less, differed from the projected form's by a median of 21%, and had the other sign for 6."}, "notes": ["These values belong to the calculated collinear order, which may well not be the real one, and another order would have others.", "None of the insulators with first-row d³ or high-spin d⁵ ions that we set against measurement had a measured anisotropy over 0.3 meV per magnetic atom. Where the calculated one was larger, PBE and r²SCAN have differed by as much as a factor of two or three.", "The remaining notes are on the crystal's structure and ground state.", "Without a U, the gap in r²SCAN+rVV10 of a compound with moments on an open d shell can be several times too narrow.", "r²SCAN+rVV10 can choose the wrong magnetic order, or give one to a crystal that really has none."], "caution": "Some of these results are doubtful; see the notes after them.", "structure": {"cell": {"a": 7.707, "c": 10.508}, "sites": [["V", "8i", 0.2238, 0, 0.0978], ["Se", "8i", 0.2334, 0, 0.8688], ["I", "8i", 0.2563, 0, 0.3765]], "relaxed_in": "r²SCAN+rVV10", "starting_structure": "a guess, made by putting other elements into another crystal's structure, and relaxing or resizing it with learned potentials"}, "values": {"anisotropy_constant_MJ_per_m3": -1.15, "anisotropy_energy_meV_per_magnetic_atom": -0.56, "easy_plane_at_right_angles_to": "c", "direction_is_clear_of_the_known_error": null, "orbital_moments_μB": {"spins along c": {"V": 0.003, "Se": 0.008, "I": 0.01}, "spins along a": {"V": -0.004, "Se": 0.009, "I": 0.0}}}, "ground_state": {"method": "r²SCAN+rVV10", "program": "dft", "energy_above_hull_meV_per_atom": 16, "magnetic_order": "antiferromagnetic", "kind_of_order_is_decided_in_this_method": false}, "notes_on_the_results": {"notes": ["In the calculated order, spins are parallel out to 4.26 Å, and opposed in all of the V–V pairs at 4.39 Å. The real crystal's pattern can be another.", "These values may be far off, even in sign, since it is an insulator whose V has 1 of one spin's d orbitals, and none of the other's, over 80% full.", "Spin–orbit coupling is added to the collinear state by second variation. In r²SCAN the spin moments within atomic spheres are V ±1.86, Se ±0.12 μB. Without spin–orbit coupling, and on a rough k-mesh, the gap is about 0.7 eV.", "The spins come out lying in the plane at right angles to c. Along c they cost 0.56 meV per magnetic atom more, so K = −1.15 MJ/m³.", "In meV per magnetic atom, the energy along a less that along c is made of −0.55 from spin–orbit coupling in second variation and −0.01 from the dipolar fields between the atoms (without a sample's shape). Half the change in each element's spin–orbit energy is V +0.03, Se −0.13, I −0.42. That splits what two elements cause together equally between them, and would add up to the first part if second order were exact.", "Orbital moments are means over a site's atoms, projected on orthogonalised (Löwdin) atomic orbitals, in second variation, and positive where parallel to the atom's spin.", "The dipolar part is summed over the spin density of the run without spin–orbit coupling. It leaves out each atom's field on itself, taking an atom to be all the points that lie nearest to it.", "In its projected form, r²SCAN sees the spin density only along the direction that is being tested, so a tilt of the spins away from that direction has no exchange field. Symmetry lets the spins cant when they lie along some of these directions. The projected form leaves out the energy of that canting, which can exceed the whole anisotropy, and reverse its sign. Second variation in the multicollinear form, which includes canting but can also give an ion a false anisotropy, above all one of spin ½, would make the whole energy along a less that along c −0.52 meV per magnetic atom, in place of −0.56.", "The finest k-mesh has 256 points, with a smearing of 0.05 eV. The directions are compared by their free energies at that smearing. The PAW data and the cutoff, of 495 eV, are the defaults of the DFT code.", "The anisotropy is for 0 K, and includes the dipolar energy. We haven't tested the orbital moments against measurements. The anisotropy belongs to the distorted crystal, and can be quite different in space group F-43m, with which the relaxation began.", "The remaining notes are on the crystal's structure and ground state.", "The crystal's relaxation began in space group F-43m with 12 atoms in the primitive cell, and didn't keep that symmetry.", "The magnetic order is undecided, since the states that were compared may fill their orbitals differently.", "Against the structure on which the magnetic orders were first compared, the lowest one's relaxation strains the crystal by up to 2.1% and shifts atoms by up to 0.13 Å."]}, "run_times": {"this_property": ["r²SCAN single point (24 atoms, 32 k-points, spin-polarised): 94 s on 8 vCPUs (Intel Xeon).", "NumPy and SciPy, dipolar sum over the spin density: 30 s on 8 vCPUs (Intel Xeon).", "r²SCAN single point with force-theorem magnetic anisotropy, continued from the converged state, 3 runs (24 atoms, 32 k-points, spin-polarised): from 3.6 min to 15 min (256-point k-mesh for the non-self-consistent bands) on 8 vCPUs (Intel Xeon), summing to 29 min.", "Together these used 4.1 vCPU-hours."]}}